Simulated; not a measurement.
{"series": "Added F atoms in amorphous In–Ga–Zn oxides in which Zn is 5/6 of the cations", "what_changes": "how much of the rest is Ga, in place of In, and the rate of cooling where the members' names differ in it", "about": "These values are gathered from the members' own records, and the series may have further members that aren't given here. A pair of members is compared in the methods that have both. The methods disagree on it if two put it in opposite orders, each by more than any stated margin, and it's otherwise too close to tell if one is within that margin. Signs are counted likewise. A percentage is null where the mean size is within the margin. Agreement between methods doesn't show that they're right.", "quantities": [{"quantity": "the mean over sites of the barrier of the lowest hop found at charge −1 (F moves to another place), in eV", "methods_and_checks": ["Plane-wave PAW DFT in our DFT code, in periodic amorphous cells of about 72 metal atoms that a learned potential quenched and r²SCAN relaxed. r²SCAN found the structures, and the hybrids are single points there. DD-PBE0 has 1/ε∞ of exact exchange, and HISS is a double range-separated hybrid. Each site is an O that was chosen at random, apart from its cell's others. \"HSE06, relaxed\" is no single point, but has each structure converged again in HSE06. At each charge DFT relaxed starting structures about the site. Where a first round of those gave a form of the wanted sort, with an even number of electrons, a learned potential proposed more. The lowest form of that sort was taken, which needn't be the lowest in the cell. Where hops were searched, it then settled, step by step, into any lower minimum that it reaches with its charge kept, either over less than 0.2 eV or, if that minimum is no hop away, by a way no higher than its lowest hop. The film wasn't annealed about it. Only the ion F⁻ was searched, between the film's atoms or in the place of an O that it pushes out. The first starts lay within about 3.5 Å of the chosen O, and were followed wherever they relaxed to. A hop moves the defect by over 1.5 Å, or changes which anions are bonded to each other. It keeps its charge all the way, and in r²SCAN has a barrier back of at least 0.15 eV. Ways on which the charge leaves for a band weren't aimed at, and don't count. A move of under 2.5 Å counts only if the ion both loses a metal and gains one. Changing places with an O was hardly searched. A hop may only cross the void that it's in, and leaving that can take several times as much, so the lowest doesn't show how mobile it is. A hop's barrier is r²SCAN's highest saddle over the start, with no zero-point energy or correction for images. Where it has several, those within 0.1 eV of that one were tested too, and some lower ones, as where its prefactor is large. Its rate adds the waiting time over any of them that lengthens the wait by a quarter or more in some method. An untested one may still be the slowest. A rate is along that one way, and counts no time in any minimum but the start. A hop's end may fall further. A single hop may be undone, so these aren't the activation energies of diffusion. A hop is a site's lowest of its sort in r²SCAN, even where the defect would sooner ionise. A site has no value where none of that sort was converged, and may have none where its search suggests a lower one, so those that have one needn't be typical. Nor has it one in a method in which the hop is shallow, with a filled level at its start or a counted saddle over the conduction edge or within 0.3 eV of it. Of a site's hops that end with the same sort of bonds among anions, only the lowest counts, and none does where a lower way was left unjoined. Two sites that lead to one form and hop count once. The methods share their sites, so they can agree on a difference that is only the sites' scatter. At 14 sites of seven such defects in two compositions, r²SCAN's search was repeated with about twice the starts and paths. Two, of F and Cl in an O's place, found lower starts and hadn't ended. Of the others' 14 lowest barriers, eight stayed within 0.05 eV, and six fell, by 3 to 23%, so a lower hop is often missed. Converged again in cells four times as large, in r²SCAN at the lower cutoff, 13 barriers moved by 0.06 eV (root mean square; 4% of their mean), and one of them by about 20%. Another, which moves 26 atoms, didn't converge there. At the same structures, 94 r²SCAN barriers, none of them O₂'s, differed in VASP by 0.05 eV (root mean square; 4% of their mean), and the oxide ion's by 9%. Against the RPA at the same structures, 131 barriers of F, Cl, N₂ and the oxide ion differed by 8% in r²SCAN, 4% in HSE06, 5% in DD-PBE0 and 14% in HISS (root mean squares, over their mean of 1.3 eV). These defects' prefactors weren't tested, and nor was the harmonic approximation. We know of no measured barrier or rate that is surely this defect's, so these values are unchecked."], "members": [{"member": "In:Ga:Zn = 1:0:5, cooled at 30 K/ps", "note": "Over 10 of 12 sites, with a standard error of about 0.14.", "r²SCAN": 0.93, "HSE06": 0.97, "DD-PBE0": 0.98, "HISS": 1.05, "HSE06, relaxed": 0.97}, {"member": "In:Ga:Zn = 0:1:5, cooled at 30 K/ps", "note": "Over 13 of 14 sites, with a standard error of about 0.09.", "r²SCAN": 0.77, "HSE06": 0.8, "DD-PBE0": 0.81, "HISS": 0.84, "HSE06, relaxed": 0.8}], "agreement": {"margin": 0.2, "all methods": {"on_each_member's_sign": {"agree": 2, "disagree": 0}, "on_each_pair's_order": {"agree": 0, "disagree": 0, "too_close_to_tell": 1}}, "HSE06 against r²SCAN": {"on_each_member's_sign": {"agree": 2, "disagree": 0}, "on_each_pair's_order": {"agree": 0, "disagree": 0, "too_close_to_tell": 1}, "mean_difference": 0.035, "mean_absolute_difference_as_percent_of_the_mean_size": 4.1, "mean_absolute_difference_in_changes_between_members_as_percent_of_their_mean_size": null}, "DD-PBE0 against r²SCAN": {"on_each_member's_sign": {"agree": 2, "disagree": 0}, "on_each_pair's_order": {"agree": 0, "disagree": 0, "too_close_to_tell": 1}, "mean_difference": 0.045, "mean_absolute_difference_as_percent_of_the_mean_size": 5.3, "mean_absolute_difference_in_changes_between_members_as_percent_of_their_mean_size": null}, "HISS against r²SCAN": {"on_each_member's_sign": {"agree": 2, "disagree": 0}, "on_each_pair's_order": {"agree": 0, "disagree": 0, "too_close_to_tell": 1}, "mean_difference": 0.095, "mean_absolute_difference_as_percent_of_the_mean_size": 11.2, "mean_absolute_difference_in_changes_between_members_as_percent_of_their_mean_size": null}, "HSE06, relaxed against r²SCAN": {"on_each_member's_sign": {"agree": 2, "disagree": 0}, "on_each_pair's_order": {"agree": 0, "disagree": 0, "too_close_to_tell": 1}, "mean_difference": 0.035, "mean_absolute_difference_as_percent_of_the_mean_size": 4.1, "mean_absolute_difference_in_changes_between_members_as_percent_of_their_mean_size": null}}}, {"quantity": "the mean over sites of log10 of the rate per second of the lowest hop found at charge −1 (F moves to another place), at 400 °C", "methods_and_checks": ["Plane-wave PAW DFT in our DFT code, in periodic amorphous cells of about 72 metal atoms that a learned potential quenched and r²SCAN relaxed. r²SCAN found the structures, and the hybrids are single points there. DD-PBE0 has 1/ε∞ of exact exchange, and HISS is a double range-separated hybrid. Each site is an O that was chosen at random, apart from its cell's others. \"HSE06, relaxed\" is no single point, but has each structure converged again in HSE06. At each charge DFT relaxed starting structures about the site. Where a first round of those gave a form of the wanted sort, with an even number of electrons, a learned potential proposed more. The lowest form of that sort was taken, which needn't be the lowest in the cell. Where hops were searched, it then settled, step by step, into any lower minimum that it reaches with its charge kept, either over less than 0.2 eV or, if that minimum is no hop away, by a way no higher than its lowest hop. The film wasn't annealed about it. Only the ion F⁻ was searched, between the film's atoms or in the place of an O that it pushes out. The first starts lay within about 3.5 Å of the chosen O, and were followed wherever they relaxed to. A hop moves the defect by over 1.5 Å, or changes which anions are bonded to each other. It keeps its charge all the way, and in r²SCAN has a barrier back of at least 0.15 eV. Ways on which the charge leaves for a band weren't aimed at, and don't count. A move of under 2.5 Å counts only if the ion both loses a metal and gains one. Changing places with an O was hardly searched. A hop may only cross the void that it's in, and leaving that can take several times as much, so the lowest doesn't show how mobile it is. A hop's barrier is r²SCAN's highest saddle over the start, with no zero-point energy or correction for images. Where it has several, those within 0.1 eV of that one were tested too, and some lower ones, as where its prefactor is large. Its rate adds the waiting time over any of them that lengthens the wait by a quarter or more in some method. An untested one may still be the slowest. A rate is along that one way, and counts no time in any minimum but the start. A hop's end may fall further. A single hop may be undone, so these aren't the activation energies of diffusion. A hop is a site's lowest of its sort in r²SCAN, even where the defect would sooner ionise. A site has no value where none of that sort was converged, and may have none where its search suggests a lower one, so those that have one needn't be typical. Nor has it one in a method in which the hop is shallow, with a filled level at its start or a counted saddle over the conduction edge or within 0.3 eV of it. Of a site's hops that end with the same sort of bonds among anions, only the lowest counts, and none does where a lower way was left unjoined. Rates are from harmonic transition-state theory with quantum modes and no thermal expansion, times Skodje and Truhlar's tunnelling factor for a parabolic barrier. A prefactor is one saddle's rate divided by exp(−barrier/kT), so it includes the zero-point energy, which the barrier leaves out. Every method's rate has r²SCAN's prefactor, in which any other mode within 15 cm⁻¹ of zero counts as 15. Two sites that lead to one form and hop count once. The methods share their sites, so they can agree on a difference that is only the sites' scatter. At 14 sites of seven such defects in two compositions, r²SCAN's search was repeated with about twice the starts and paths. Two, of F and Cl in an O's place, found lower starts and hadn't ended. Of the others' 14 lowest barriers, eight stayed within 0.05 eV, and six fell, by 3 to 23%, so a lower hop is often missed. Converged again in cells four times as large, in r²SCAN at the lower cutoff, 13 barriers moved by 0.06 eV (root mean square; 4% of their mean), and one of them by about 20%. Another, which moves 26 atoms, didn't converge there. At the same structures, 94 r²SCAN barriers, none of them O₂'s, differed in VASP by 0.05 eV (root mean square; 4% of their mean), and the oxide ion's by 9%. Against the RPA at the same structures, 131 barriers of F, Cl, N₂ and the oxide ion differed by 8% in r²SCAN, 4% in HSE06, 5% in DD-PBE0 and 14% in HISS (root mean squares, over their mean of 1.3 eV). These defects' prefactors weren't tested, and nor was the harmonic approximation. We know of no measured barrier or rate that is surely this defect's, so these values are unchecked."], "members": [{"member": "In:Ga:Zn = 1:0:5, cooled at 30 K/ps", "note": "Over 10 of 12 sites, with a standard error of about 1.04.", "r²SCAN": 6.4, "HSE06": 6.1, "DD-PBE0": 6.1, "HISS": 5.5, "HSE06, relaxed": 6.1}, {"member": "In:Ga:Zn = 0:1:5, cooled at 30 K/ps", "note": "Over 13 of 14 sites, with a standard error of about 0.60.", "r²SCAN": 6.8, "HSE06": 6.6, "DD-PBE0": 6.5, "HISS": 6.2, "HSE06, relaxed": 6.5}], "agreement": {"margin": 1.47, "all methods": {"on_each_member's_sign": {"agree": 2, "disagree": 0}, "on_each_pair's_order": {"agree": 0, "disagree": 0, "too_close_to_tell": 1}}, "HSE06 against r²SCAN": {"on_each_member's_sign": {"agree": 2, "disagree": 0}, "on_each_pair's_order": {"agree": 0, "disagree": 0, "too_close_to_tell": 1}, "mean_difference": -0.25, "mean_absolute_difference_as_percent_of_the_mean_size": 3.8, "mean_absolute_difference_in_changes_between_members_as_percent_of_their_mean_size": null}, "DD-PBE0 against r²SCAN": {"on_each_member's_sign": {"agree": 2, "disagree": 0}, "on_each_pair's_order": {"agree": 0, "disagree": 0, "too_close_to_tell": 1}, "mean_difference": -0.3, "mean_absolute_difference_as_percent_of_the_mean_size": 4.5, "mean_absolute_difference_in_changes_between_members_as_percent_of_their_mean_size": null}, "HISS against r²SCAN": {"on_each_member's_sign": {"agree": 2, "disagree": 0}, "on_each_pair's_order": {"agree": 0, "disagree": 0, "too_close_to_tell": 1}, "mean_difference": -0.75, "mean_absolute_difference_as_percent_of_the_mean_size": 11.4, "mean_absolute_difference_in_changes_between_members_as_percent_of_their_mean_size": null}, "HSE06, relaxed against r²SCAN": {"on_each_member's_sign": {"agree": 2, "disagree": 0}, "on_each_pair's_order": {"agree": 0, "disagree": 0, "too_close_to_tell": 1}, "mean_difference": -0.3, "mean_absolute_difference_as_percent_of_the_mean_size": 4.5, "mean_absolute_difference_in_changes_between_members_as_percent_of_their_mean_size": null}}}, {"quantity": "the mean over sites of the formation energy at charge −1, in eV", "methods_and_checks": ["Plane-wave PAW DFT in our DFT code, in periodic amorphous cells of about 72 metal atoms that a learned potential quenched and r²SCAN relaxed. r²SCAN found the structures, and the hybrids are single points there. DD-PBE0 has 1/ε∞ of exact exchange, and HISS is a double range-separated hybrid. Each site is an O that was chosen at random, apart from its cell's others. \"HSE06, relaxed\" is no single point, but has each structure converged again in HSE06. At each charge DFT relaxed starting structures about the site. Where a first round of those gave a form of the wanted sort, with an even number of electrons, a learned potential proposed more. The lowest form of that sort was taken, which needn't be the lowest in the cell. Where hops were searched, it then settled, step by step, into any lower minimum that it reaches with its charge kept, either over less than 0.2 eV or, if that minimum is no hop away, by a way no higher than its lowest hop. The film wasn't annealed about it. Only the ion F⁻ was searched, between the film's atoms or in the place of an O that it pushes out. The first starts lay within about 3.5 Å of the chosen O, and were followed wherever they relaxed to. A formation energy has the Fermi level at the same method's conduction edge, counts F from ½F₂ at rest, and has Kumagai and Oba's correction for a charge's images. A site that has no such form, as one that traps nothing, has no value. Two sites that lead to one form count once. The methods share their sites, so they can agree on a difference that is only the sites' scatter. At 30 sites of ten such defects in three compositions, r²SCAN's search was repeated with up to twice the starts and other random shakes. Of their 55 forms, 51 kept their energy within 0.05 eV. The other four differed by 0.3 to 0.5 eV (20 to 35% of r²SCAN's mean gap), two each way, so a search can miss a lower form. In cells four times as large, relaxed again in r²SCAN at the lower cutoff and with no new search, 55 formation energies moved by 0.13 eV, and 39 levels by 0.12 (root mean squares; both about 9% of that gap). Those of charged added O, of two holes and of two trapped electrons moved by up to 0.5. At the same structures, 16 r²SCAN levels differed in VASP by 0.04 eV, and 47 formation energies by 0.08 (root mean squares; 3 and 6% of that gap). No energy or level of this defect in an amorphous film was compared with a measurement, so those and their trends with composition are unchecked. In crystals, the enthalpies of making ZnF₂ and GaF₃ from their metals' oxides and F₂, with O₂ given off, were compared with measured ones, at 298 K and with r²SCAN's harmonic modes. HSE06's were 2.5% off (0.05 eV for each F; a root mean square), within our bar of 0.2 eV, r²SCAN's and DD-PBE0's 3%, and HISS's 6%. HSE06's gap of amorphous InGaZnO₄ is 21% under measured ones, and DD-PBE0's and HISS's are 8 to 9% over."], "members": [{"member": "In:Ga:Zn = 1:0:5, cooled at 30 K/ps", "note": "Over 10 of 12 sites, with a standard error of about 0.12. Hops were searched at 12 sites, which lets a form settle lower.", "r²SCAN": -3.0, "HSE06": -3.01, "DD-PBE0": -3.34, "HISS": -3.74, "HSE06, relaxed": -3.02}, {"member": "In:Ga:Zn = 0:1:5, cooled at 30 K/ps", "note": "Over 14 of 14 sites, with a standard error of about 0.07. Hops were searched at 14 sites, which lets a form settle lower.", "r²SCAN": -3.42, "HSE06": -3.48, "DD-PBE0": -4.0, "HISS": -4.13, "HSE06, relaxed": -3.49}], "agreement": {"margin": 0.16, "all methods": {"on_each_member's_sign": {"agree": 2, "disagree": 0}, "on_each_pair's_order": {"agree": 1, "disagree": 0}}, "HSE06 against r²SCAN": {"on_each_member's_sign": {"agree": 2, "disagree": 0}, "on_each_pair's_order": {"agree": 1, "disagree": 0}, "mean_difference": -0.035, "mean_absolute_difference_as_percent_of_the_mean_size": 1.1, "mean_absolute_difference_in_changes_between_members_as_percent_of_their_mean_size": 11.9}, "DD-PBE0 against r²SCAN": {"on_each_member's_sign": {"agree": 2, "disagree": 0}, "on_each_pair's_order": {"agree": 1, "disagree": 0}, "mean_difference": -0.46, "mean_absolute_difference_as_percent_of_the_mean_size": 14.3, "mean_absolute_difference_in_changes_between_members_as_percent_of_their_mean_size": 57.1}, "HISS against r²SCAN": {"on_each_member's_sign": {"agree": 2, "disagree": 0}, "on_each_pair's_order": {"agree": 1, "disagree": 0}, "mean_difference": -0.725, "mean_absolute_difference_as_percent_of_the_mean_size": 22.6, "mean_absolute_difference_in_changes_between_members_as_percent_of_their_mean_size": 7.1}, "HSE06, relaxed against r²SCAN": {"on_each_member's_sign": {"agree": 2, "disagree": 0}, "on_each_pair's_order": {"agree": 1, "disagree": 0}, "mean_difference": -0.045, "mean_absolute_difference_as_percent_of_the_mean_size": 1.4, "mean_absolute_difference_in_changes_between_members_as_percent_of_their_mean_size": 11.9}}}]}